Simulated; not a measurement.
{"formula": "Sr5Zn6", "space_group": "Cmmm", "property": "optical response and colour of a metal", "method": {"name": "r²SCAN", "program": "dft", "known_error": "In our tests on 21 metals, its reflectance near 633 nm missed the measured one by 4 percentage points in the median, but by 19 to 28 in copper, TiN and AuAl₂, and in an earlier test by 38 in VN."}, "notes": ["The spectrum is that of independent particles, without local fields or spin–orbit coupling. The free electrons' damping isn't calculated, but taken as 0.1 eV. The transitions between bands are smeared by 0.1 eV, and their lifetimes, which would smooth peaks and dips, are left out.", "A reflectance is a flat surface's at normal incidence, and the colour is that of its mirror reflection in daylight. They and ε are means over polarisations. The film is free-standing and has that mean ε, and the sunlight is AM1.5G. The sphere is far smaller than the wavelength, and a value for a range is a mean over photon energy.", "The lowest plasmon is taken as the first energy at which ε₁ rises through zero with an ε₂ under 2, or under 5 if that zero is sharp. The strongest peak of energy loss can lie far higher. Over 8 eV ε₁ often grazes zero, so the plasmon can be many eV wide, and another zero could have counted. Its energy hasn't been tested against measurement."], "structure": {"cell": {"a": 4.59, "b": 31.399, "c": 4.534}, "sites": [["Sr", "2a", 0, 0, 0], ["Sr", "4i", 0, 0.3864, 0], ["Sr", "4j", 0, 0.1954, 0.5], ["Zn", "4i", 0, 0.27, 0], ["Zn", "4j", 0, 0.081, 0.5], ["Zn", "4j", 0, 0.46, 0.5]], "relaxed_in": "r²SCAN", "starting_structure": "a calculated one from the Alexandria database"}, "values": {"unscreened_plasma_energy_of_free_electrons_eV": 3.82, "least_unscreened_plasma_energy_over_polarisations_eV": 2.5, "polarisation_of_plasmon_and_onset": "along a", "lowest_plasmon_eV": 9.95, "interband_onset_eV": null, "reflectance_percent": {"450 nm": 54, "550 nm": 65, "633 nm": 69, "650 nm": 70}, "permittivity_at_633_nm": {"ε1": -9.7, "ε2": 8.6}, "interband_ε2": {"0.5 eV": 70, "0.75 eV": 42, "1 eV": 29, "1.25 eV": 19, "1.5 eV": 13, "2 eV": 8.0, "3 eV": 3.6, "5 eV": 3.0}, "plasmonic_quality_−ε1/ε2_at_633_nm": 1.1, "colour_CIELAB": {"L*": 85, "a*": -2, "b*": 9, "C*": 10}, "sunlight_absorbed_by_an_opaque_piece_percent": 30, "daylight_through_a_10_nm_film_percent": 47, "width_of_hyperbolic_range_eV": 0.0, "absorption_of_a_small_sphere_in_water_um2_per_um3": {"400 to 700 nm": 44, "700 to 1350 nm": 5.5}, "mean_interband_ε2_from_800_to_2500_nm": 31}, "ground_state": {"method": "r²SCAN", "program": "dft", "energy_above_hull_meV_per_atom": 6, "magnetic_order": "none"}, "notes_on_the_results": {"notes": ["The free electrons' plasma energy is 3.82 eV (4.7 along a, 2.5 along b and 3.9 along c). The plasmon is given for light polarised along a, where the crystal conducts best. With the transitions between bands, the lowest plasmon lies at 9.95 eV, where that polarisation's ε₁ rises through zero and ε₂, with the free electrons' part, is 0.38.", "Up to 8 eV, the mean ε₂ of the transitions between bands has a local peak of 3.4 at 4.5 eV. For light polarised along a, the ε₂ of the transitions between bands is already over 1 at 0.3 eV, the lowest energy that is looked at, so no onset is given. A clear window, in which it stays under 1 just above the plasmon, is looked for only where the plasmon lies under 5 eV.", "At 633 nm, by axis, ε is −11 + 5.3i along a, −12 + 14i along b and −5.8 + 6.5i along c. Depending on the polarisation, it reflects 79% along a, 69% along b and 60% along c, a contrast of 19 points.", "Between 0.5 and 5 eV, a small sphere of it in water absorbs with its most prominent peak at 3.76 eV, where its cross-section for each volume is 109 μm² per μm³ and ε is −3.0 + 2.4i for the polarisation that absorbs most. The sphere's plasmon needs ε₁ near −3.5 and a small ε₂.", "From 3.88 eV to 5.58 eV, ε₁ is negative for one polarisation and positive for another. But to count as hyperbolic it has to be larger in size than ε₂ in both, and no such range is 0.05 eV wide. Within that stretch it comes nearest at 4.36 eV, where ε is −0.55 + 3.5i along a, −1.1 + 2.6i along b and 0.88 + 3.4i along c."]}, "run_times": {"this_property": ["r²SCAN single point with independent-particle optics (11 atoms, 196 k-points, 114 empty bands): 42 min on 4 vCPUs (AMD EPYC)."]}}